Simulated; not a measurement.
{"formula": "CdFe(SO4)2", "space_group": "C2/m", "property": "refractive index and optical absorption", "method": {"name": "r²SCAN+U by independent particles, moved to HSE06's gap, without excitons, local fields, phonons or spin–orbit coupling", "program": "dft", "known_error": "We have no test on magnets, and in our tests on 54 other crystals with direct gaps over 1.2 eV, it missed the refractive index measured below the gap by 3% on average."}, "notes": ["In a magnet one shift for all transitions is crude, and those within an ion's own shell, which colour many such crystals, are missing.", "The onsets share the error of HSE06's gap. In our tests on 44 magnetic insulators of 3d metals, HSE06 missed the measured gap, mostly an edge of absorption, by 0.7 eV on average, and was usually too wide.", "The remaining notes are on the crystal's structure and ground state.", "In our tests on oxides, the gap in r²SCAN with a U missed measured ones by 0.5 eV on average, and was about as often too wide as too narrow.", "r²SCAN+U can choose the wrong magnetic order, or give one to a crystal that really has none."], "structure": {"cell": {"a": 8.109, "b": 5.299, "c": 6.904, "beta": 91.59}, "sites": [["Cd", "2a", 0, 0, 0], ["Fe", "2c", 0, 0, 0.5], ["S", "4i", 0.3549, 0, 0.7408], ["O", "4i", 0.2454, 0, 0.5687], ["O", "4i", 0.2685, 0, 0.9241], ["O", "8j", 0.0377, 0.2701, 0.2649]], "relaxed_in": "r²SCAN+U (U = 2.5 eV on Fe)", "starting_structure": "a calculated one, made by putting other elements into a structure from the Materials Project or the Crystallography Open Database and relaxing it with the learned potential PET-OMat"}, "values": {"refractive_index_at_long_wavelengths": 1.7, "electronic_permittivity": 2.9, "refractive_index_at_589_nm": 1.72, "refractive_index_at_589_nm_by_polarisation": {"along b": 1.71, "at 17° from a": 1.72, "at 19° from c": 1.74}, "birefringence_at_long_wavelengths": 0.027, "birefringence_at_589_nm": 0.028, "abbe_number": 57, "onset_of_direct_absorption_at_1_per_μm_eV": 5.42, "onset_above_band_gap_eV": 1.68, "onset_of_direct_absorption_at_10_per_μm_eV": 6.11, "direct_absorption_at_589_nm_per_μm": 0, "efficiency_of_an_ideal_solar_cell_0.5_μm_thick_by_direct_absorption_percent": 0.0}, "ground_state": {"method": "r²SCAN+U", "program": "dft", "energy_above_hull_meV_per_atom": 0, "magnetic_order": "antiferromagnetic"}, "notes_on_the_results": {"notes": ["Every transition is moved up by 0.64 eV, which makes the least direct gap 3.76 eV, as in HSE06. The band gap in HSE06 is 3.73 eV, and without phonons nothing is absorbed between the two.", "The transition across r²SCAN+U's least direct gap is forbidden or nearly so: its Kane energy 2|p|²/m is under 0.01 eV. No transition at that point up to 3.0 eV higher has a mean Kane energy of 1 eV.", "Direct absorption that is under 1 per μm, but can still matter in a thick piece, begins at the least direct gap of 3.76 eV.", "Some polarisation reaches 1 per μm at 5.31 eV, and at 5.78 eV all of them do, a spread of 0.47 eV. The first polarisation lies at 3° from c and the last at 27° from c, 24° apart. In between, the strongest absorption falls back to 0.93 per μm, at 5.56 eV."]}, "run_times": {"this_property": ["HSE06 single point with band energies (24 atoms, 24 k-points, bands at 4 k-points, spin-polarised): 47 s on 16 vCPUs (AMD EPYC).", "r²SCAN+U single point with independent-particle optics (24 atoms, 144 k-points, 72-point k-mesh for the optics, 173 bands, k·p interpolation between the k-points, spin-polarised): 48 s on 16 vCPUs (AMD EPYC).", "r²SCAN+U single point with independent-particle optics (24 atoms, 144 k-points, 1 k-point for the optics, 47 empty bands, spin-polarised): 3.0 min on 16 vCPUs (Intel Xeon).", "Together these used 74 vCPU-minutes."]}}